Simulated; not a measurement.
{"formula": "Al2O3", "space_group": "R-3c", "property": "relaxed structure and ground state", "method": {"name": "HSEsol", "program": "dft", "in_general": "The crystal is relaxed with density functional theory in a plane-wave PAW code, using HSEsol, a hybrid of PBEsol with a quarter of exact exchange at short range, with spin. DFT starts from a learned potential's guess (PET-MAD or PET-OMat) where that lies near the starting structure, and from the starting structure too where the guess goes far. A few collinear magnetic orders are tried wherever a moment survives, and the relaxation keeps the starting symmetry unless such an order lowers it. All this is at 0 K, for perfectly ordered crystals, without zero-point energy, spin–orbit coupling, a Hubbard U or long-range dispersion forces. Here r²SCAN relaxes each crystal first and searches its magnetic orders. HSEsol then relaxes it again on a coarser k-mesh, and its energy is corrected to the usual mesh by the change that r²SCAN shows between the two. In HSE06, where we tested it, that leaves an error of about 2 meV per atom in an insulator, and up to 20 in a metal. Where both functionals give a crystal no moments and a gap of over 0.15 eV, and r²SCAN shows that the coarser mesh displaces its structure, that is corrected in the same way.", "caveats": ["HSEsol keeps HSE06's screening length, which HSE06's authors chose partly by its agreement with 13 solids' measured band gaps, and this crystal may have been among them."]}, "structure": {"cell": {"a": 4.729, "c": 12.906}, "sites": [["Al", "12c", 0, 0, 0.1481], ["O", "18e", 0.306, 0, 0.25]], "relaxed_in": "HSEsol", "starting_structure": "a measured one from the Crystallography Open Database", "before_relaxation": {"space_group": "R-3c", "cell": {"a": 4.758, "c": 12.99}, "sites": [["Al", "12c", 0, 0, 0.1477], ["O", "18e", 0.3062, 0, 0.25]]}}, "values": {"volume_Å3_per_atom": 8.33, "density_g_per_cm3": 4.06, "formation_energy_eV_per_atom": -3.265, "band_gap_eV": 8.29, "least_direct_gap_eV": 8.29, "magnetic_order": "none"}, "measured": ["Measured at 298 K: a = 4.758 Å and c = 12.990 Å (Schreyer et al., Journal of Applied Crystallography, 2014; COD 2300448). The relaxed volume is 1.9% smaller. In the measured cell, the relaxed fractional coordinates put every atom within 0.01 Å of its measured place."], "notes_on_the_results": {"notes": ["Relaxed Al₂O₃: space group R-3c, 10 atoms in the primitive cell, 8.33 Å³ per atom, 4.06 g/cm³", "Neighbours: Al has 6 O (3 at 1.85 and 3 at 1.96 Å) [AlO₆ octahedron, angles 80 to 101°]. O has 4 Al (2 at 1.85 and 2 at 1.96 Å). The shortest Al–Al distance is 2.63 Å.", "Formation energy: −3.265 eV per atom, from fcc Al (space group Fm-3m) and O₂ molecules.", "Magnetism: no moments.", "r²SCAN had relaxed the crystal to 8.50 Å³ per atom.", "Band gap (HSEsol): 8.29 eV, direct, at Γ. On this structure r²SCAN's gap is 7.39 eV, and direct."]}, "run_times": {"this_calculation": ["r²SCAN single point, 4 runs (10 atoms): from 4 s to 11 s (both of those: 448 k-points) on 4 vCPUs (Intel Xeon), summing to 25 s.", "r²SCAN relaxation (10 atoms, 100 k-points, 5 steps): 18 s on 4 vCPUs (Intel Xeon).", "HSEsol relaxation (10 atoms, 50 k-points, 6 steps): 1.8 min on 16 vCPUs (Intel Xeon).", "r²SCAN single point with band energies, 2 runs (10 atoms, 5×5×5 k-mesh): 6 s (bands at 3 k-points) and 16 s (bands at 101 k-points) on 4 vCPUs (Intel Xeon).", "HSEsol single point with band energies (10 atoms, 4×4×4 k-mesh, bands at 1 k-point): 25 s on 16 vCPUs (Intel Xeon).", "Together these used 39 vCPU-minutes."]}}